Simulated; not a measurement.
{"formula": "TmNi2B2C", "space_group": "I4/mmm", "property": "sound speeds, the Debye temperature, and rough estimates of the thermal conductivity", "method": {"name": "Christoffel's equation for sound, starting from the crystal as relaxed in r²SCAN", "program": "dft", "run_in": "r²SCAN", "by_quantity": ["Debye temperature, longitudinal speed of sound, transverse speed of sound: r²SCAN, from the elastic constants"], "in_general": "The elastic constants, from strained cells in the ground state's own method, give the speeds and the Debye temperature. Cahill's model gives the conductivity of a glass, and Slack's formula a rough one for the crystal, with no scattering calculated and the anharmonicity guessed from Poisson's ratio. In our test on 51 measured crystals, with r²SCAN's elastic constants, Slack's was typically off by a factor of 2.6, either way. The ground state's own program gives the stresses. Our own scripts fit the elastic constants to them, and apply the published formulas.", "caveats": ["Our PAW files hold the 4f electrons of Tm in the core, as those of a trivalent ion, so its 4f moments and levels are left out unless a method treats that shell by name."]}, "structure": {"cell": {"a": 3.464, "c": 10.494}, "sites": [["Tm", "2a", 0, 0, 0], ["Ni", "4d", 0, 0.5, 0.25], ["B", "4e", 0, 0, 0.3582], ["C", "2b", 0, 0, 0.5]], "relaxed_in": "r²SCAN", "starting_structure": "a calculated one from the Materials Project"}, "values": {"longitudinal_sound_speed_of_a_polycrystal_in_km/s": 6.1, "shear_sound_speed_of_a_polycrystal_in_km/s": 3.14, "Debye_mean_of_the_sound_speeds_in_km/s": 3.48, "highest_sound_speed_in_any_direction_in_km/s": 6.8, "lowest_sound_speed_in_any_direction_in_km/s": 2.74, "acoustic_impedance_of_a_polycrystal_in_MRayl": 51.4, "Debye_temperature_from_the_elastic_constants_in_K": 473, "least_lattice_thermal_conductivity_at_300_K_by_Cahill's_model_in_W/(m_K)": 1.2, "lattice_thermal_conductivity_at_300_K_by_Slack's_formula_in_W/(m_K)": null}, "notes_on_the_results": {"notes": ["Sound, from the elastic constants by the DFT code's r²SCAN: in a polycrystal 6.10 km/s lengthwise and 3.14 in shear, from a bulk modulus of 202 GPa, a shear modulus of 83.5 GPa and a density of 8.44 g/cm³. Its acoustic impedance is 51.4 MRayl.", "The three waves' speeds in km/s are 6.04, 4.26 and 2.74 along a; 6.08, 2.74 and 2.74 along c. Over all directions they range from 2.74 to 6.80.", "Debye temperature: 473 K, from a mean speed of 3.48 km/s, which is over the single crystal's directions and weights the slowest waves most.", "Cahill's model gives 1.20 W/(m K) at 300 K for the conductivity that its lattice would have as a glass, which is roughly the least that it could have.", "In r²SCAN it is a metal, whose electrons carry and scatter heat, so Slack's estimate is left out."]}, "run_times": {"this_calculation": ["r²SCAN relaxation in a fixed cell for the elastic constants, 4 runs (6 atoms, 20×20×20 k-mesh, 4 steps): 79 s to 3.8 min each on 16 vCPUs (Intel Xeon), summing to 9.5 min."]}}